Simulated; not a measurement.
{"formula": "C14H28Eu2N4O24", "space_group": "P-1", "property": "altermagnetism and spin splitting", "method": {"name": "r²SCAN+rVV10", "program": "dft", "known_error": "Its classing of a given order agreed with a second analysis for all 137 antiferromagnets in our tests, so it is as sure as the calculated order and structure."}, "notes": ["These values belong to the calculated collinear order, which may well not be the real one, and another order would have others.", "The remaining notes are on the crystal's structure and ground state.", "r²SCAN puts Eu's filled 4f levels too high, which narrows the gap of a compound of divalent Eu or closes it, and its volume can be 5% too small. It also binds trivalent Eu too weakly, by about 0.6 eV for each Eu atom beyond its usual error, in our test against measurement.", "Beside the open 4f shell of trivalent Ce, Eu or Yb, the gap in r²SCAN+rVV10 usually opens at the 4f levels, and was 4 to 8 times too narrow in our tests on five oxides.", "r²SCAN+rVV10 can choose the wrong magnetic order, or give one to a crystal that really has none."], "caution": "The crystal's structure or ground state is in some doubt; see the notes after the results.", "values": {"is_altermagnet": false, "largest_spin_moment_within_a_sphere_μB": 5.97}, "structure": {"cell": {"a": 5.982, "b": 9.302, "c": 13.443, "alpha": 67.9, "beta": 80.92, "gamma": 76.39}, "sites": [["N", "2i", 0.0557, 0.1465, 0.4423], ["N", "2i", 0.4029, 0.4641, 0.105], ["H", "2i", 0.0234, 0.9954, 0.1262], ["H", "2i", 0.1006, 0.2283, 0.1474], ["H", "2i", 0.011, 0.1766, 0.812], ["H", "2i", 0.3057, 0.1271, 0.2167], ["H", "2i", 0.3112, 0.7153, 0.8533], ["H", "2i", 0.3385, 0.0715, 0.5324], ["H", "2i", 0.405, 0.8429, 0.3399], ["H", "2i", 0.3856, 0.6491, 0.325], ["H", "2i", 0.5155, 1.0614, 0.8403], ["H", "2i", 0.3766, 0.1746, 0.9587], ["H", "2i", 0.4624, 0.7423, 0.1383], ["H", "2i", 0.6752, 0.9687, 0.2121], ["H", "2i", 0.4323, 0.4696, 0.7204], ["H", "2i", 0.494, 0.7082, 0.4436], ["Eu", "2i", 0.1645, 0.4052, 0.296], ["C", "2i", 0.0655, 0.6711, 0.0521], ["C", "2i", 0.1048, 0.4431, 0.5293], ["C", "2i", 0.1323, 0.8919, 0.5746], ["C", "2i", 0.1876, 0.0398, 0.5174], ["C", "2i", 0.2964, 0.5815, 0.0237], ["C", "2i", 0.2873, 0.7631, 0.6526], ["C", "2i", 0.395, 0.6178, 0.9185], ["O", "2i", -0.001, 0.3673, 0.8487], ["O", "2i", 0.0302, 0.0743, 0.8047], ["O", "2i", 0.0478, 0.2254, 0.0219], ["O", "2i", 0.1117, 0.424, 0.6258], ["O", "2i", 0.1664, 0.2114, 0.2138], ["O", "2i", 0.2167, 0.6347, 0.701], ["O", "2i", 0.2548, 0.378, 0.4745], ["O", "2i", 0.3586, 0.7539, 0.4018], ["O", "2i", 0.4113, 0.595, 0.271], ["O", "2i", 0.5067, 0.976, 0.2165], ["O", "2i", 0.4782, 0.7871, 0.663], ["O", "2i", 0.4669, 0.8382, 0.0748]], "relaxed_in": "r²SCAN+rVV10", "starting_structure": "a measured one from the Crystallography Open Database"}, "ground_state": {"method": "r²SCAN+rVV10", "program": "dft", "energy_above_hull_meV_per_atom": 112, "magnetic_order": "antiferromagnetic", "kind_of_order_is_decided_in_this_method": false}, "notes_on_the_results": {"notes": ["In the calculated order, spins are parallel out to 5.98 Å, and opposed in all of the Eu–Eu pairs at 6.27 Å and in all at 7.95 Å. The real crystal's pattern can be another.", "It isn't an altermagnet, since an inversion takes one spin's atoms to the other's, which makes the two spins' bands the same at every k-point. None of the orders that were searched is one.", "The remaining notes are on the crystal's structure and ground state.", "The crystal's relaxation moved far from the starting structure.", "Its volume ends 8% smaller and its cell's b ends 7% shorter than in the measured structure from which it began.", "Its Eu has a moment of about 6 μB, which marks it as trivalent, or nearly so. The real trivalent ion has no moment in its ground state, since its orbital moment, which is left out here, cancels its spin. r²SCAN+rVV10 also puts its one empty majority-spin 4f level at or just above the Fermi level, which closes any real gap or makes it far too narrow.", "The magnetic order is undecided, since the lowest states are too close to rank with confidence.", "The gap depends on the order: in r²SCAN+rVV10 and on the same k-points, another state, with a net moment of 6.0 μB per formula unit, has a gap that is 0.06 eV narrower."]}}